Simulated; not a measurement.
{"formula": "Ag6Mo10O33", "space_group": "P-1", "property": "point defect", "of": {"defect": "Nd on Ag's site", "site": ["Ag", "2i", 0.1606, 0.478, 0.2098]}, "method": {"name": "HSE06 supercell at one k-point, with the atoms held where r²SCAN left them after a search in PBEsol, and corrected for its size, with the 4f electrons of Nd held in the core, as many as Nd³⁺ has", "program": "VASP 6.6.1, with our DFT code for the band gap and the permittivities, and pydefect 0.10.1 for the correction", "known_error": "This sort of defect wasn't checked systematically, but donors' levels deeper than 0.1 eV were 0.3 eV from measured ones on average, and anion vacancies' 0.5 eV; any level at which the 4f shell of Nd gains or loses an electron is missing, and so is any charge that needs one."}, "notes": ["Charges from +2 to 0 were calculated, in a supercell of 98 atoms whose images lie 9.5 Å apart. There, at one mean-value k-point, away from Γ, VASP relaxed twelve defect structures with PBEsol, and then, with r²SCAN, the best at each charge that the defect held. A relaxation stops, often at its first step in the second functional, once it is predicted to gain under 4 meV more in the first or 8 meV in the second, and that gain is counted. One that runs out of steps may have up to 50 meV left. The size correction (after Kumagai and Oba) uses a static permittivity of 12 to 30 by axis. Of three sites it is on the one that is lowest at a charge of +2, by 0.35 and 0.43 eV in PBEsol. Its other charges were started only there, and on another site its levels may differ.", "The 4f electrons of Nd are held in the core, so any band edge, level or trapping that they would bring is left out.", "Only the nearest neighbours are listed, so longer bonds may be left out.", "In such a compound of Mo, HSE06's gap may be too wide as well as too narrow, and the levels' depths err with it.", "The remaining notes are on the crystal's structure and ground state.", "r²SCAN puts Cu's and Ag's filled d levels too high, so such a compound's gap is typically 0.8 to 1.5 eV too narrow, and can close."], "caution": "Some of these results are doubtful; see the notes after them.", "structure": {"cell": {"a": 7.527, "b": 8.18, "c": 11.269, "alpha": 83.68, "beta": 77.36, "gamma": 74.75}, "sites": [["Ag", "2i", 0.1606, 0.478, 0.2098], ["Ag", "2i", 0.347, 0.0146, 0.2474], ["Ag", "2i", 0.494, 0.4472, 0.7621], ["Mo", "2i", 0.0678, 0.7647, 0.5074], ["Mo", "2i", 0.1505, 0.2041, 0.97], ["Mo", "2i", 0.182, -0.0007, 0.6842], ["Mo", "2i", 0.2904, 0.797, 0.9836], ["Mo", "2i", 0.4348, 0.2281, 0.4922], ["O", "1a", 0, 0, 0], ["O", "2i", 0.0302, 0.0115, 0.3764], ["O", "2i", 0.0373, 0.6201, 0.6264], ["O", "2i", 0.0993, 0.1713, 0.7742], ["O", "2i", 0.1054, 0.6686, 0.0218], ["O", "2i", 0.1787, 0.2122, 0.1181], ["O", "2i", 0.1778, 0.6512, 0.3814], ["O", "2i", 0.1864, 0.1756, 0.5188], ["O", "2i", 0.215, 0.8273, 0.7879], ["O", "2i", 0.2574, 0.3539, 0.8887], ["O", "2i", 0.2937, 0.8242, 0.5303], ["O", "2i", 0.327, 0.8006, 0.1301], ["O", "2i", 0.3484, 0.0065, 0.9208], ["O", "2i", 0.3915, 0.3826, 0.5917], ["O", "2i", 0.4049, 0.3306, 0.3531], ["O", "2i", 0.4432, 0.0148, 0.6216], ["O", "2i", 0.4839, 0.6509, 0.9147]], "relaxed_in": "r²SCAN", "starting_structure": "a calculated one from the Materials Project"}, "values": {"host_band_gap_eV": 3.12, "stable_charges": [2, 1, 0], "further_charges_may_be_stable": true, "transition_levels": [{"charges": "+2/+1", "above_valence_band_eV": 2.29, "below_conduction_band_eV": 0.83}, {"charges": "+1/0", "above_valence_band_eV": null, "below_conduction_band_eV": null}]}, "ground_state": {"method": "r²SCAN", "program": "our DFT code", "energy_above_hull_meV_per_atom": 15, "magnetic_order": "none"}, "notes_on_the_results": {"notes": ["VASP then ran HSE06 on two of the defect's structures and on the perfect cell, with the atoms held. Those are the states that were stable in r²SCAN or might become so, and the hybrid hasn't tested any other charge. The valence-band top is the perfect cell's highest level, moved by r²SCAN's step from its k-point to the true top, and the gap of 3.1 eV is HSE06's by our DFT code.", "As the Fermi level rises through the gap, the defect's charge goes from +2 to +1, then 0. (+2/+1) lies 2.29 eV above the valence-band top and 0.83 eV below the conduction-band bottom. (+1/0) isn't settled: at a charge of 0, a further electron may well be held like the one before it, but this method can't show by how much. It isn't known whether the defect can turn negative.", "Counting from the valence-band top, the study from r²SCAN's energies, in the same gap, has (+2/+1) at 2.12 eV; (+1/0) not settled. That study's energy at a charge of +1 isn't plain r²SCAN's, whose self-interaction tends to spread a carrier. The trapped electron's energy is taken from its orbital, as calculated in the same structure without that carrier.", "At a charge of +2, it has 8 O at 2.39 to 2.80 Å, where Ag had 6 O at 2.32 to 2.73 Å, and lies 0.3 Å off the site, and one Ag atom has moved 1.9 Å away from the defect's site. At a charge of +1, with one unpaired electron and 70% of the atoms' spin on one Mo, it has 7 O at 2.31 to 2.59 Å, where Ag had 6 O at 2.32 to 2.73 Å, and lies 0.4 Å off the site, and one Ag atom has moved 1.7 Å away from the defect's site.", "At a charge of +1, HSE06 leaves a force of 1.4 eV/Å, net of any in the perfect cell, on an atom, so that state might gain up to some tenths of an eV by relaxing. With self-interaction taken out, the study in r²SCAN traps an electron 1.00 eV from the conduction-band bottom, at a charge of +1. Methods can differ by half an eV or more on such a carrier, even on one structure."]}, "run_times": {"this_property": ["Our DFT code, r²SCAN single point (49 atoms, 18 k-points): 11 s on 16 vCPUs (AMD EPYC).", "Our DFT code, HSE06 single point with band energies (49 atoms, 18 k-points, bands at 4 k-points): 8.1 min on 32 vCPUs (AMD EPYC).", "Our DFT code, r²SCAN single point with band energies (49 atoms, 32 k-points, bands at 4 k-points): 18 s on 16 vCPUs (AMD EPYC).", "Our DFT code, r²SCAN DFPT Γ-point phonons, permittivity and Born charges with their ground state (49 atoms, 32 k-points, further k-points of its own for the field's response): 8.8 min on 16 vCPUs (AMD EPYC).", "Our DFT code, r²SCAN DFPT Γ-point phonons with their ground state (49 atoms, 96 k-points): 34 min on 16 vCPUs (AMD EPYC).", "pydefect, finite-size charge corrections, 19 runs: 2 to 9 s each on 4 vCPUs, summing to 79 s.", "Its runs, timed or not, include those on the perfect crystal, and the semilocal search for the defect's structures."]}}